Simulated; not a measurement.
{"formula": "Co2(AsO4)(OH)", "space_group": "Pnnm", "property": "electric field gradients and quadrupole couplings", "method": {"name": "r²SCAN+U (U = 2.3 eV on Co)", "program": "dft", "known_error": "In our tests on 74 crystals, none a known magnet or with a U, 83 quadrupole couplings lay typically 10% from the measured ones, but small ones can be far off, and in four salts with nearly degenerate d orbitals Fe's Mössbauer splittings were mostly 1.6 to 3 times too large."}, "notes": ["The gradients are for atoms at rest. Vzz is the tensor's principal value of largest size. A coupling is the size of eQVzz/h, for the isotope's tabulated quadrupole moment Q (Stone, IAEA, INDC(NDS)-0833, 2021). A site's number counts its element's sites in the structure's order.", "The gradients are those of the magnetic state, whose order, uneven filling of the orbitals or slight distortion can give a site a gradient or an asymmetry that the structure's symmetry forbids. Where it makes a site's atoms differ, the largest is given. An NQR line leaves out the hyperfine field of that order, which would split it.", "Our tests had no ²H. Where water or a CH₃, NH₃ or NH₄ group turns, a measured coupling is an average, and can be far smaller.", "The remaining notes are on the crystal's structure and ground state.", "In our tests on oxides, the gap in r²SCAN with a U missed measured ones by 0.5 eV on average, and was about as often too wide as too narrow.", "r²SCAN+U can choose the wrong magnetic order, or give one to a crystal that really has none."], "caution": "Some of these results are doubtful; see the notes after them.", "values": {"sites": {"Co1": {"Vzz_1e21_V_per_m2": 9.37, "asymmetry": 0.49, "isotope": "59Co", "quadrupole_coupling_size_MHz": 95.1, "highest_NQR_line_MHz": 19.9}, "Co2": {"Vzz_1e21_V_per_m2": -9.75, "asymmetry": 0.28, "isotope": "59Co", "quadrupole_coupling_size_MHz": 99.0, "highest_NQR_line_MHz": 21.0}, "H": {"Vzz_1e21_V_per_m2": 4.28, "asymmetry": 0.02, "isotope": "2H", "quadrupole_coupling_size_MHz": 0.296, "highest_NQR_line_MHz": 0.223}, "As": {"Vzz_1e21_V_per_m2": 1.68, "asymmetry": 0.91, "Vzz_axis": "along a", "isotope": "75As", "quadrupole_coupling_size_MHz": 12.6, "highest_NQR_line_MHz": 7.14}, "O1": {"Vzz_1e21_V_per_m2": 12.0, "asymmetry": 0.42, "isotope": "17O", "quadrupole_coupling_size_MHz": 7.43, "highest_NQR_line_MHz": 2.16}, "O2": {"Vzz_1e21_V_per_m2": 10.6, "asymmetry": 0.31, "isotope": "17O", "quadrupole_coupling_size_MHz": 6.55, "highest_NQR_line_MHz": 1.93}, "O3": {"Vzz_1e21_V_per_m2": 13.0, "asymmetry": 0.31, "isotope": "17O", "quadrupole_coupling_size_MHz": 8.02, "highest_NQR_line_MHz": 2.36}, "O4": {"Vzz_1e21_V_per_m2": 13.1, "asymmetry": 0.49, "isotope": "17O", "quadrupole_coupling_size_MHz": 8.09, "highest_NQR_line_MHz": 2.33}}}, "structure": {"cell": {"a": 8.326, "b": 8.546, "c": 6.091}, "sites": [["Co", "4e", 0, 0, 0.2457], ["Co", "4g", 0.1378, 0.3731, 0], ["H", "4g", 0.2157, 0.089, 0], ["As", "4g", 0.2483, 0.7464, 0], ["O", "4g", 0.1022, 0.6091, 0], ["O", "4g", 0.1074, 0.1294, 0], ["O", "4g", 0.4234, 0.6452, 0], ["O", "8h", 0.2291, 0.8636, 0.2229]], "relaxed_in": "r²SCAN+U (U = 2.3 eV on Co)", "starting_structure": "a measured one from the Crystallography Open Database"}, "ground_state": {"method": "r²SCAN+U", "program": "dft", "energy_above_hull_meV_per_atom": 0, "magnetic_order": "antiferromagnetic"}, "notes_on_the_results": {"notes": ["By Löwdin's projections, As's p orbital along the axis of Vzz holds 0.66 electrons, and the two across it 0.66 each on average. These counts move charge from anions to cations, so they compare only between sites with like neighbours, and to about 0.03 electron. In our tests an imbalance of under 0.2 electron followed the gradient poorly.", "Where the asymmetry is near 1, Vzz's sign and axis say little.", "The remaining notes are on the crystal's structure and ground state.", "The electrons with a U may settle in several states, and this is the lowest that a search found in this cell."]}, "run_times": {"this_property": ["r²SCAN+U single point with electric field gradients (36 atoms, 96 k-points, spin-polarised): 2.3 min on 16 vCPUs (AMD EPYC).", "r²SCAN+U single point (36 atoms, 96 k-points, spin-polarised): 2.9 min on 16 vCPUs (AMD EPYC).", "Together these used 83 vCPU-minutes."]}}